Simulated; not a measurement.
{"material": "ZrO2 with Sr on 3.12% of the cation sites and compensating vacancies on 1.56% of the O sites, as a (001) film at -2% biaxial strain", "wanted": "its permittivity, stiffness and piezoelectric constants", "series": ["Fluorite oxides with 1 Sr on cation sites and 1 anion vacancy, in a cell of 32 formula units, as a (001) film at -2% strain: the host changes", "ZrO2 with 1 Sr on cation sites and 1 anion vacancy, in a cell of 32 formula units, as a (001) film: the strain changes", "ZrO2 with 1 X on cation sites and 1 anion vacancy, in a cell of 32 formula units, as a (001) film at -2% strain: the element X changes", "ZrO2 with n Sr on cation sites and n anion vacancies, in a cell of 32 formula units, as a (001) film at -2% strain: the number n changes"], "method": "Plane-wave PAW DFT in our DFT code, at 0 K, in a neutral periodic cell of 32 formula units, Zr31SrO63, with a smooth cutoff centred at 570 eV (510 in HSE06). Structures were searched with the learned potential PET-MAD, and relaxed on the forces of r²SCAN+rVV10. The cations are in one fixed quasi-random arrangement. Vacancies and guest anions are on the lowest sites that a search of each stress-free phase found. The search for the tetragonal phase leans against forms in which Hf and Zr lose their eighth bond, so such a form can lie lower. The film is a bulk cell with no surfaces, whose plane is held at this strain from the same composition's stress-free polar phase (positive is tensile). It can stretch and shear out of that plane. The other phases are clamped to that plane, each in the lowest of the orientations that fit it best. One that wasn't found may last in an orientation that fits less well. Values in r²SCAN, PBEsol and LDA are each relaxed again in that functional, on its own lattice. Gaps are between the last filled and the first empty level on four k-points that include Γ, after a search for lower electronic states, and HSE06's are on the r²SCAN+rVV10 structures. Optical permittivities and Born charges are by perturbation theory, on k-points that our DFT code refines. The ions' harmonic response, the stiffness and the Berry phases are by finite differences on the k-point (¼, ¼, ¼).", "definitions": "Permittivities are relative and at fixed strain, stiffnesses are at fixed field, and piezoelectric constants are the proper ones. All are those of one domain, with no part from moving walls, hopping defects or a change of phase. Axes 1, 2 and 3 are x, y and z, which lie along or near each cell's a, b and c. In the polar phase a is the long axis, and c points along the polarisation as counted from the fluorite structure. The tetragonal phase has a cell like the fluorite's, and its fourfold axis is that of its largest shift, which is usually a. d33f is along the normal of the film, with the plane across it clamped. A mean is a third of the trace. Stiffnesses are the slopes of the stress in the strained state, and C13 is that of σ3. The effective polar frequency is that at which one vibration with all the Born charges' strength would give the ions' part of the permittivity. The shifts are means along axis 3, for a field or a strain along it, and linearity is tested only there. Coordinations are Hoppe's effective ones.", "known_errors": ["Mean errors of r²SCAN+rVV10 against measurements at room temperature, with marks that were set beforehand: monoclinic and polar fluorites' static permittivity, 17% on 4 values (mark 25%); bulk yttria-stabilised zirconia's static permittivity, 21% on 4 values (mark 20%) and 44% on 1 change with doping, which misses; doped tetragonal and cubic films' static permittivity, 41% on 6 values (mark 25%), which misses; yttria-stabilised zirconia's optical permittivity, 9% on 1 value (mark 10%).", "For HfO2 and its alloys alone, the sizes were off by these amounts: static permittivity −31 to +145% (8 values).", "For ZrO2 and its alloys alone, the sizes were off by these amounts: static permittivity −11 to +27% (6 values); optical permittivity +9% (1 value).", "Laboratories differ by up to about half on these permittivities. Stiffnesses, piezoelectric constants, strained films and uncompensated vacancies weren't checked against measurements.", "Against denser k-meshes, in one or two doped cells, the semilocal permittivities, stiffnesses and e33 moved by 0.2% at most, and the shears' e by under 2%, but the one k-point splits tetragonal HfO2's two equal principal values by up to 6%.", "In 16 polar cells VASP, along our DFT code's patterns of shifts, differed on average by 2.9% in the ions' part of ε33, 3.7% in e33 and 0.6% in C33.", "In 3 doped hafnias, the standard deviation between two or three quasi-random arrangements was 0 to 2% in the monoclinic phase's mean static permittivity, 1 to 5% in the polar one's, 18 to 39% in the tetragonal one's and 7 to 43% in e33.", "In 5 doped zirconias, the standard deviation between two or three quasi-random arrangements was 0 to 1% in the monoclinic phase's mean static permittivity, 1 to 10% in the polar one's, 2 to 7% in the tetragonal one's and 3 to 32% in e33."], "doubts": ["Some of these results are doubtful; see the notes after them."], "phases": {"polar orthorhombic (Pca2₁)": {"mean_static_permittivity": {"r²SCAN+rVV10": 23.6, "r²SCAN": 24.2, "PBEsol": 24.8, "LDA": 23.6}, "static_permittivity_normal_to_the_film": {"r²SCAN+rVV10": 26.9, "r²SCAN": 27.4, "PBEsol": 27.7, "LDA": 26.7}, "static_permittivity_11_22_33": {"r²SCAN+rVV10": [20.2, 23.7, 26.9], "r²SCAN": [20.7, 24.4, 27.4], "PBEsol": [21.3, 25.4, 27.7], "LDA": [20.0, 24.0, 26.7]}, "mean_optical_permittivity": {"r²SCAN+rVV10": 5.01, "r²SCAN": 4.98, "PBEsol": 5.46, "LDA": 5.44}, "e33_C_per_m2": {"r²SCAN+rVV10": -1.05, "r²SCAN": -0.78, "PBEsol": -0.94, "LDA": -1.3}, "e31_C_per_m2": {"r²SCAN+rVV10": -0.76, "r²SCAN": -0.85, "PBEsol": -0.65, "LDA": -0.44}, "e32_C_per_m2": {"r²SCAN+rVV10": -2.12, "r²SCAN": -2.01, "PBEsol": -1.98, "LDA": -2.04}, "e15_C_per_m2": {"r²SCAN+rVV10": -0.06, "r²SCAN": -0.08, "PBEsol": -0.05, "LDA": 0.01}, "e24_C_per_m2": {"r²SCAN+rVV10": 0.75, "r²SCAN": 0.76, "PBEsol": 0.8, "LDA": 0.82}, "d33f_pm_per_V": {"r²SCAN+rVV10": -2.74, "r²SCAN": -2.02, "PBEsol": -2.52, "LDA": -3.36}, "C11_C22_C33_GPa": {"r²SCAN+rVV10": [421, 361, 384], "r²SCAN": [410, 365, 388], "PBEsol": [406, 352, 375], "LDA": [430, 366, 389]}, "C23_C13_C12_GPa": {"r²SCAN+rVV10": [135, 133, 186], "r²SCAN": [137, 128, 179], "PBEsol": [135, 133, 183], "LDA": [140, 148, 200]}, "C44_C55_C66_GPa": {"r²SCAN+rVV10": [88, 92, 130], "r²SCAN": [87, 88, 126], "PBEsol": [82, 86, 123], "LDA": [86, 93, 130]}, "gap_eV": {"r²SCAN+rVV10": 4.06, "r²SCAN": 4.09, "PBEsol": 3.58, "LDA": 3.56, "HSE06": 5.17}, "lattice_constants_A": {"r²SCAN+rVV10": [5.176, 4.965, 5.176], "r²SCAN": [5.191, 4.976, 5.188], "PBEsol": [5.161, 4.954, 5.166], "LDA": [5.118, 4.921, 5.128]}, "what_explains_them_in_r²SCAN+rVV10": {"angles_deg": [90.0, 90.1, 90.0], "volume_per_cation_site_A3": 33.25, "density_g_per_cm3": 6.124, "by_element": {"Sr": {"coordination": 6.2, "bond_A": 2.429, "bader_charge_e": 1.59, "mean_born_charge_e": 2.68, "shift_against_O_pm_per_MV_per_cm": 0.98, "shift_against_O_pm_per_percent_of_strain": -2.14}, "Zr": {"coordination": 6.7, "bond_A": 2.128, "bader_charge_e": 2.68, "mean_born_charge_e": 5.35, "shift_against_O_pm_per_MV_per_cm": 0.91, "shift_against_O_pm_per_percent_of_strain": -0.9}, "O": {"coordination": 3.4, "bond_A": 2.128, "bader_charge_e": -1.34, "mean_born_charge_e": -2.68}}, "mean_stress_in_the_plane_GPa": -9.2, "anions'_mean_polar_shift_A": 0.3, "vacancies'_and_guest_anions'_sites": [{"what": "anion vacancy", "bonded_sites": ["Sr", "Zr", "Zr"], "nearest_dopant_A": 2.0}], "effective_polar_frequency_per_cm": 318, "ions'_part_of_the_permittivity_33": {"linear": 22.0, "between fields of ±1 MV/cm": 22.0}, "with_the_ions_clamped": {"e33_C_per_m2": 0.64, "C33_GPa": 425}, "ions'_part_of_e33_C_per_m2": {"linear": -1.69, "between strains of ±0.5%": -1.69}}}, "tetragonal (P4₂/nmc)": {"orientation": "It has its fourfold axis along the film's normal.", "mean_static_permittivity": {"r²SCAN+rVV10": 47.7, "r²SCAN": 58.0, "PBEsol": 51.0, "LDA": 38.8}, "static_permittivity_normal_to_the_film": {"r²SCAN+rVV10": 21.5, "r²SCAN": 24.0, "PBEsol": 22.2, "LDA": 22.0}, "static_permittivity's_principal_values": {"r²SCAN+rVV10": [21.4, 53.7, 68.0], "r²SCAN": [23.8, 65.0, 85.0], "PBEsol": [22.1, 57.5, 73.3], "LDA": [22.0, 42.8, 51.6]}, "mean_optical_permittivity": {"r²SCAN+rVV10": 5.04, "r²SCAN": 5.01, "PBEsol": 5.51, "LDA": 5.52}, "gap_eV": {"r²SCAN+rVV10": 4.33, "r²SCAN": 4.36, "PBEsol": 3.82, "LDA": 3.77, "HSE06": 5.46}, "lattice_constants_A": {"r²SCAN+rVV10": [5.176, 4.965, 5.224], "r²SCAN": [5.191, 4.976, 5.248], "PBEsol": [5.161, 4.954, 5.202], "LDA": [5.118, 4.921, 5.135]}, "share_of_Hf_and_Zr_with_eight_bonds_of_those_that_vacancies_allow": {"r²SCAN+rVV10": 0.96, "r²SCAN": 0.96, "PBEsol": 1.0, "LDA": 1.0}, "what_explains_them_in_r²SCAN+rVV10": {"angles_deg": [90.3, 89.8, 90.0], "volume_per_cation_site_A3": 33.56, "density_g_per_cm3": 6.067, "by_element": {"Sr": {"coordination": 6.8, "bond_A": 2.432, "bader_charge_e": 1.59, "mean_born_charge_e": 2.64, "shift_against_O_pm_per_MV_per_cm": 1.59}, "Zr": {"coordination": 6.5, "bond_A": 2.144, "bader_charge_e": 2.69, "mean_born_charge_e": 5.42, "shift_against_O_pm_per_MV_per_cm": 0.65}, "O": {"coordination": 3.3, "bond_A": 2.147, "bader_charge_e": -1.35, "mean_born_charge_e": -2.71}}, "mean_stress_in_the_plane_GPa": -3.3, "anions'_mean_tetragonal_shift_along_a_b_c_A": [0.01, 0.01, 0.26], "vacancies'_and_guest_anions'_sites": [{"what": "anion vacancy", "bonded_sites": ["Sr", "Zr", "Zr", "Zr"], "nearest_dopant_A": 2.1}], "effective_polar_frequency_per_cm": 209, "ions'_part_of_the_permittivity_33": {"linear": 16.7, "between fields of ±1 MV/cm": 17.1}}}, "monoclinic (P2₁/c)": {"orientation": "It has its long axis (when stress-free) along the film's normal and its twofold axis in the film's plane.", "mean_static_permittivity": {"r²SCAN+rVV10": 19.0, "r²SCAN": 19.3, "PBEsol": 19.7, "LDA": 18.7}, "static_permittivity_normal_to_the_film": {"r²SCAN+rVV10": 16.4, "r²SCAN": 16.6, "PBEsol": 16.8, "LDA": 15.9}, "static_permittivity's_principal_values": {"r²SCAN+rVV10": [16.1, 20.0, 20.8], "r²SCAN": [16.3, 20.5, 21.1], "PBEsol": [16.6, 20.8, 21.8], "LDA": [15.8, 19.5, 20.7]}, "mean_optical_permittivity": {"r²SCAN+rVV10": 4.87, "r²SCAN": 4.83, "PBEsol": 5.28, "LDA": 5.28}, "gap_eV": {"r²SCAN+rVV10": 4.21, "r²SCAN": 4.24, "PBEsol": 3.69, "LDA": 3.67, "HSE06": 5.28}, "lattice_constants_A": {"r²SCAN+rVV10": [5.176, 4.965, 5.372], "r²SCAN": [5.191, 4.976, 5.407], "PBEsol": [5.161, 4.954, 5.381], "LDA": [5.118, 4.921, 5.33]}, "what_explains_them_in_r²SCAN+rVV10": {"angles_deg": [97.7, 90.0, 90.0], "volume_per_cation_site_A3": 34.2, "density_g_per_cm3": 5.952, "by_element": {"Sr": {"coordination": 5.5, "bond_A": 2.389, "bader_charge_e": 1.59, "mean_born_charge_e": 2.71, "shift_against_O_pm_per_MV_per_cm": 0.63}, "Zr": {"coordination": 6.5, "bond_A": 2.121, "bader_charge_e": 2.67, "mean_born_charge_e": 5.29, "shift_against_O_pm_per_MV_per_cm": 0.47}, "O": {"coordination": 3.3, "bond_A": 2.122, "bader_charge_e": -1.34, "mean_born_charge_e": -2.64}}, "mean_stress_in_the_plane_GPa": -9.1, "vacancies'_and_guest_anions'_sites": [{"what": "anion vacancy", "bonded_sites": ["Sr", "Zr", "Zr"], "nearest_dopant_A": 2.0}], "effective_polar_frequency_per_cm": 360, "ions'_part_of_the_permittivity_33": {"linear": 11.7, "between fields of ±1 MV/cm": 11.7}}}}, "changes": {"from": "ZrO2 with Sr on 3.12% of the cation sites and compensating vacancies on 1.56% of the O sites, as a (001) film at 0% biaxial strain", "the polar phase's static permittivity normal to the film": {"r²SCAN+rVV10": -0.7, "r²SCAN": -1.1, "PBEsol": -0.7, "LDA": -0.1, "methods_agree_on_the_sign": "too close to tell"}, "the polar phase's e33, in C/m²": {"r²SCAN+rVV10": 0.55, "r²SCAN": 0.62, "PBEsol": 0.55, "LDA": 0.45, "methods_agree_on_the_sign": "yes"}, "the polar phase's d33 with its plane clamped, in pm/V": {"r²SCAN+rVV10": 1.73, "r²SCAN": 1.83, "PBEsol": 1.75, "LDA": 1.52, "methods_agree_on_the_sign": "yes"}, "the monoclinic phase's static permittivity normal to the film, with its long axis (when stress-free) along the film's normal and its twofold axis in the film's plane": {"r²SCAN+rVV10": -0.3, "r²SCAN": -0.5, "PBEsol": -0.5, "LDA": -0.3, "methods_agree_on_the_sign": "yes"}}, "r²SCAN+rVV10_structure_of_the_polar_phase": {"cell_A": [[10.352, 0.0, 0.0], [0.0, 9.929, 0.0], [-0.021, 0.001, 10.351]], "fractional_positions": {"Sr": "0.0006 0.0163 0.9993", "Zr": "0.9812 0.9891 0.5030; 0.0131 0.7596 0.7537; 0.0136 0.7590 0.2509; 0.9844 0.4830 0.9988; 0.9817 0.4936 0.5026; 0.0155 0.2604 0.7424; 0.0103 0.2657 0.2682; 0.7657 0.9870 0.7482; 0.7657 0.9883 0.2493; 0.7393 0.7626 0.0016; 0.7329 0.7593 0.5004; 0.7654 0.4885 0.7515; 0.7647 0.4915 0.2480; 0.7295 0.2563 0.0009; 0.7292 0.2570 0.4990; 0.4819 0.9871 0.0006; 0.4815 0.9876 0.5008; 0.5169 0.7582 0.7511; 0.5156 0.7594 0.2506; 0.4893 0.4945 0.9990; 0.4829 0.4907 0.4979; 0.5173 0.2575 0.7476; 0.5139 0.2579 0.2499; 0.2635 0.9846 0.7535; 0.2627 0.9862 0.2542; 0.2325 0.7564 0.0010; 0.2310 0.7586 0.5015; 0.2657 0.4931 0.7463; 0.2636 0.4911 0.2450; 0.2529 0.2627 0.9877; 0.2362 0.2574 0.4969", "O": "0.8667 0.8516 0.8714; 0.8785 0.8491 0.6240; 0.8686 0.8532 0.3778; 0.8742 0.8424 0.1315; 0.9350 0.5819 0.8192; 0.8132 0.5876 0.5692; 0.9327 0.5855 0.3197; 0.8142 0.5810 0.0630; 0.8707 0.3427 0.8755; 0.8783 0.3530 0.6237; 0.8651 0.3541 0.3780; 0.8855 0.3469 0.1271; 0.9339 0.0851 0.7772; 0.8069 0.0813 0.5515; 0.9392 0.0840 0.3062; 0.8020 0.0932 0.0750; 0.6168 0.8960 0.8772; 0.6285 0.8953 0.6249; 0.6165 0.8950 0.3754; 0.6284 0.8976 0.1255; 0.6846 0.6602 0.8160; 0.5628 0.6615 0.5657; 0.6835 0.6600 0.3176; 0.5668 0.6625 0.0690; 0.6188 0.3960 0.8728; 0.6298 0.3958 0.6240; 0.6163 0.3959 0.3736; 0.6322 0.3941 0.1245; 0.6814 0.1582 0.8176; 0.5614 0.1597 0.5686; 0.6818 0.1615 0.3164; 0.5514 0.1634 0.0645; 0.3705 0.8505 0.8765; 0.3787 0.8524 0.6272; 0.3677 0.8504 0.3769; 0.3821 0.8540 0.1256; 0.4348 0.5890 0.8174; 0.3147 0.5878 0.5672; 0.4316 0.5860 0.3132; 0.3146 0.5825 0.0647; 0.3737 0.3571 0.8680; 0.3818 0.3520 0.6208; 0.3654 0.3539 0.3698; 0.3854 0.3558 0.1210; 0.4249 0.0934 0.8247; 0.3116 0.0871 0.5709; 0.4315 0.0876 0.3198; 0.2908 0.0841 0.0683; 0.1270 0.8834 0.8700; 0.1275 0.8970 0.6254; 0.1169 0.8952 0.3785; 0.1377 0.8794 0.1341; 0.1814 0.6539 0.8209; 0.0646 0.6602 0.5721; 0.1840 0.6576 0.3231; 0.0708 0.6428 0.0787; 0.1234 0.3927 0.8742; 0.1323 0.3943 0.6231; 0.1182 0.4007 0.3754; 0.1290 0.3553 0.1198; 0.1714 0.1513 0.8326; 0.0612 0.1682 0.5532; 0.1816 0.1606 0.3145"}}, "notes_on_the_results": {"doubts": ["The methods disagree widely on the polar phase's e33, in C/m²: from -1.3 to -0.78."]}, "run_times": ["one phase's search with PET-MAD, and its r²SCAN+rVV10 relaxations in our DFT code, 3 runs (95 atoms): 446 to 555 s each on 4 vCPUs (AMD EPYC).", "one phase's search with PET-MAD, and its r²SCAN+rVV10 relaxations in our DFT code, 3 runs (95 atoms): 570 to 1,305 s each on 8 vCPUs (AMD EPYC, Intel Xeon).", "one phase's r²SCAN+rVV10 relaxations in our DFT code as a clamped film, with starts and steps from PET-MAD, 3 runs (95 atoms): 284 to 306 s each on 8 vCPUs (Intel Xeon).", "r²SCAN+rVV10 relaxations and responses to fields and strains, for 3 phases, in our DFT code (95 atoms): 6,562 s on 16 vCPUs (Intel Xeon).", "the phases relaxed again in r²SCAN, in our DFT code, with steps from PET-MAD (95 atoms): 210 s on 8 vCPUs (Intel Xeon).", "r²SCAN relaxations and responses to fields and strains, for 3 phases, in our DFT code (95 atoms): 3,965 s on 16 vCPUs (Intel Xeon).", "the phases relaxed again in PBEsol, in our DFT code, with steps from PET-MAD (95 atoms): 140 s on 8 vCPUs (Intel Xeon).", "PBEsol relaxations and responses to fields and strains, for 3 phases, in our DFT code (95 atoms): 1,389 s on 16 vCPUs (Intel Xeon 6975P-C).", "the phases relaxed again in LDA, in our DFT code, with steps from PET-MAD (95 atoms): 172 s on 8 vCPUs (Intel Xeon).", "LDA relaxations and responses to fields and strains, for 3 phases, in our DFT code (95 atoms): 1,648 s on 16 vCPUs (Intel Xeon Platinum 8488C).", "HSE06 single points in our DFT code, with a search for lower electronic states (95 atoms): 1,123 s on 16 vCPUs (Intel Xeon)."]}